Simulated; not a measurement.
{"formula": "CuAg2Ga8", "space_group": "Immm", "property": "orbital make-up of the electronic states", "method": {"name": "r²SCAN, with Löwdin's projections of the states", "program": "our DFT code", "known_error": "In our tests on 61 crystals, our DFT code and VASP agreed within 0.05 eV on a centre and 1 point on a share nine times in ten, but another choice of orbitals often changes a share by 10 to 60% of itself, and typically moves a centre by 0.1 eV, or by 0.3 for an early metal's d and 0.7 for a metal's p."}, "notes": ["Our DFT code projects the states on free atoms' orbitals, made orthogonal by Löwdin's method, and our own script averages over energy, so counts and shares are approximate.", "A shell's centre is the mean energy of the middle 80% of its filled states, over all its element's atoms, and its marks are the means around their 10% and 90% points. Its count includes its share of the bonds, so a formally empty shell has one too.", "Energies are from the Fermi level, and states are counted down to −12 eV, or −17 for Ga 4s and Ga 4p. A shell may have gaps between its marks, so its centre is a mean and needn't be a level. Weight in a distant band can pull a mark far out, and the centre too.", "Densities of states are of both spins, and are converged to about 5%, except beside narrow peaks and in dips. Those at the Fermi level are averaged over about 0.1 eV, so beside a steep edge they take in its tail.", "The rest of the states lies in shells that aren't named, such as most elements' outer s, or in no orbital, as between the atoms. Most metals' empty p shells aren't projected on, so their neighbours' counts and shares take in part of that weight."], "values": {"filled_shells": {"Cu 3d": {"electrons_per_atom": 9.6, "centre_eV": -3.97, "lower_mark_eV": -4.9, "upper_mark_eV": -3.0}, "Ag 4d": {"electrons_per_atom": 9.7, "centre_eV": -5.49, "lower_mark_eV": -6.5, "upper_mark_eV": -4.2}, "Ga 4s": {"electrons_per_atom": 1.2, "centre_eV": -5.96, "lower_mark_eV": -9.8, "upper_mark_eV": -1.3}, "Ga 4p": {"electrons_per_atom": 2.0, "centre_eV": -3.88, "lower_mark_eV": -8.6, "upper_mark_eV": -0.6}}, "states_at_the_fermi_level_per_eV_per_atom": 0.3, "mean_states_per_eV_per_atom_in_ranges_from_the_fermi_level": {"−1.5 to 0 eV": 0.35, "−0.3 to 0 eV": 0.32, "0 to 0.3 eV": 0.3, "0 to 1.5 eV": 0.32}, "shares_at_the_fermi_level_percent": {"Ga 4p": 66, "Ga 4s": 21, "Ag 4d": 4, "Cu 3d": 3, "the rest": 6}, "states_at_the_fermi_level_per_eV_per_atom_of_its_element": {"Cu 3d": 0.088, "Ag 4d": 0.064, "Ga 4s": 0.084, "Ga 4p": 0.27}}, "structure": {"cell": {"a": 3.988, "b": 6.377, "c": 15.392}, "sites": [["Cu", "2a", 0, 0, 0], ["Ag", "4i", 0, 0, 0.3594], ["Ga", "4h", 0, 0.2559, 0.5], ["Ga", "4j", 0.5, 0, 0.2309], ["Ga", "8l", 0, 0.2064, 0.1365]], "relaxed_in": "r²SCAN", "starting_structure": "a calculated one from the Alexandria database"}, "ground_state": {"method": "r²SCAN", "program": "our DFT code", "energy_above_hull_meV_per_atom": 99, "magnetic_order": "none"}, "notes_on_the_results": {"notes": ["Within 1.5 eV of the Fermi level the density of states, per eV and atom and averaged over about 0.1 eV, is highest (0.39) at −1.45 eV. Within 1.5 eV of the Fermi level it is lowest (0.27) at +0.40 eV."]}, "run_times": {"this_property": ["Our DFT code, r²SCAN single point with density of states (11 atoms, 9×9×9 k-mesh, 17×17×17 k-mesh for the density of states): 66 s on 16 vCPUs (AMD EPYC)."]}}